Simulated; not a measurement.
{"kind": "the pinning of a ferroelectric domain wall by a point defect", "material": "Hf₀.₅Zr₀.₅O₂ (ordered, in planes that alternate along c)", "phase": "the polar orthorhombic phase (Pca2₁), with its long axis a, its polar and spacer layers of oxygen stacked along b, and its polar axis c. Its non-polar parent is taken as the cubic fluorite", "condition": "on its own relaxed lattice", "wall": "180° wall on (010), with the tetragonal pattern kept and the polar layers in register", "domains": "B is A under the operation (−a,b,−c) about a cation's site of the cubic fluorite. The tetragonal pattern is the oxygen columns' alternating shift along a.", "route": "As the wall moves, each oxygen stays within its own tetrahedron of cations.", "defect": "H in place of O, with a charge of +1", "site": "at (0.25, 0.75, 0.25) of the non-polar parent's cell. The oxygen's site has 3 cation neighbours in A and 3 in B", "method": "Plane-wave PAW DFT at 0 K, with no applied field and no zero-point energy, in our DFT code, whose builds are named with the runs below. The main method is r²SCAN+rVV10, on whose forces the structures were relaxed. The periodic cell has 216 sites and two walls, and is 45 Å long. Its vectors are held at the clean cell's, midway through a step. The defect repeats every 7.3 Å along the wall, one to 53 Å², and every energy is for that area. A uniform background balances its charge, with no correction. Its images make a charged sheet, whose field can attract a wall that is more polarisable than a domain. One wall was put at 4 places, 5.0 Å apart. At each, the defect began on its own site, wherever the switching had carried that, and its diffusion wasn't searched. Deep in a domain the defect lies 12.7 Å or more from either wall. Each time DFT relaxed it, the learned potential PET-MAD then relaxed 11 shaken copies, and DFT tried the lowest other forms that it found, and those from the wall's other places, if any. PET-MAD also relaxed up to 12 starts each time with one nearby oxygen moved by about 1 Å. DFT tried up to three low forms from those, and any like forms from the other places, short of a hop, which lowered none of the structures. Switching carries the defect along, and a wall that leaves it behind wasn't calculated. A wall's stated distance leaves out any slide or lean of under a fifth of a step. At its lowest place, the host's moves and any empty site count from a clean cell whose wall lies only about there, which can shift them by 0.1 Å or more. A climbing elastic band joins each place to the next. It began on the clean wall's path, and on another too where PET-MAD found a lower one from other orders of the moving rows. The values in r²SCAN, PBEsol, LDA and HSE06 are single points on the main method's structures, stretched to each one's own lattice, which tend to agree better than separate relaxations would. At this wall the LDA can favour the form halfway through a step, where it usually has no point. So its barriers, which count from a band's ends, can lie far under its highest climbs, as they did by 21 to 69% in three alloys that are rich in Zr. Our DFT code's energies are on a shifted 2×2×1 k-mesh, at a cutoff of 540 eV (510 in HSE06). Its search for lower electronic states was on for each of those points, which were closed shells, without spin.", "numerical_checks": "For 55 cases in AlN, GaN and ZnO, a cell of 1.5 or 2 times the area, with longer columns, changed 54 bindings by 0.012 eV on average (7% of their mean size, and 0.15 eV at most, though some under 0.04 eV rose by half or more), and one by 0.22 eV, or 46% (GaN's N vacancy with a charge of +3, which took another form in the wider cell). But the barrier through the defect, less the clean wall's, fell in 46 of the 47 that have one, on average by about 100% of its mean size, and in nine enough to change its sign. For three defects in PbTiO₃, at 2.25 times the area, those two changes were 27% and 87%. For six at HfO₂'s Pbca wall, at twice the area, they were 7% and 104%, and for a charged vacancy the second changed sign. At another of HfO₂'s (010) walls three bindings fell by 8 to 38%, most for a charged vacancy that had held the wall partway through a step. So barriers, and such bindings, hold only for the cell that is named. Other walls of fluorites, and the niobates, hadn't been compared so. In 16 cases VASP's bindings on the same structures differed by 4% on average. Three times as many shaken copies changed none of 15 defects in AlN, HfO₂ and PbTiO₃ by over 1 meV, but shakes can miss a lower form altogether. Only fluorites can have had such starts, and the method says if they did. ", "series": ["The 180° wall on (010), with the tetragonal pattern kept and the polar layers in register, moving so that each oxygen stays within its own tetrahedron of cations, in Hf₀.₅Zr₀.₅O₂ (ordered, in planes that alternate along c), on its own relaxed lattice, with a defect at (0.25, 0.75, 0.25) of the non-polar parent's cell, in a supercell of 216 sites, changing the defect", "The 180° wall on (010), with the tetragonal pattern kept and the polar layers in register, moving so that each oxygen stays within its own tetrahedron of cations, with H in place of O, with a charge of +1, at (0.25, 0.75, 0.25) of the non-polar parent's cell, in a supercell of 216 sites, changing the crystal"], "lab_check": "No measured wall energy, barrier or binding energy was found for HfO₂ or ZrO₂, so these values are unchecked. Of the first twelve 180° walls calculated in Hf₀.₅Zr₀.₅O₂, the main method's lowest is the one that is locally Pbca, which is the one that has been imaged (PMC8814215). That is a weak test, since earlier calculations agree. A preprint's line scans find more La at two of HfO₂'s walls than in the domains (arXiv:2603.15041), and our mark, set beforehand, was that La paired with a vacancy binds by over 0.05 eV at more than half of the walls. It does so at four of the six that were calculated, one of them by only 0.07 eV, and the other two give no binding, since the vacancy hops. That too is weak, as it tests only a sign, and our rule for telling a hop was settled after those runs.", "frame": "The wall lies in the xy plane, with the domain A above it and B below, and a step moves it upwards, so that B grows. From the non-polar parent, A's cations are shifted against its anions towards +x, and B's towards −x, and at a 90° wall both towards +z as well. A row is a line of atoms along x.", "meanings": "The binding energy is how far the lowest of the wall's places lies below the defect deep in the domain that it prefers. It's about zero or negative for a defect that repels the wall. It's counted from the named site, and another may be far lower even in a domain. The highest climb is the largest rise from any place to a later one as the wall passes, where steps beyond those calculated are taken to have the clean barrier.", "binding_energy_eV": {"r²SCAN+rVV10": 0.064, "r²SCAN": 0.055, "PBEsol": 0.051, "LDA": 0.064, "HSE06": 0.045}, "energy_deep_in_B_less_that_deep_in_A_eV": {"r²SCAN+rVV10": -0.019, "r²SCAN": -0.018, "PBEsol": -0.012, "LDA": -0.014, "HSE06": -0.013}, "clean_wall's_barrier_eV": {"r²SCAN+rVV10": 0.141, "r²SCAN": 0.158, "PBEsol": 0.127, "LDA": 0.08, "HSE06": 0.145}, "barrier_of_the_step_through_the_defect_upwards_and_downwards_eV": {"r²SCAN+rVV10": [0.046, 0.087], "r²SCAN": [0.057, 0.091], "PBEsol": [0.054, 0.076], "LDA": [0.034, 0.072], "HSE06": [0.055, 0.07]}, "highest_climb_to_pass_the_defect_upwards_and_downwards_eV": {"r²SCAN+rVV10": [0.205, 0.23], "r²SCAN": [0.213, 0.23], "PBEsol": [0.178, 0.202], "LDA": [0.161, 0.188], "HSE06": [0.191, 0.204]}, "agreement": "The methods agree on the sign of the defect's binding energy to the wall, and span 30% of the largest value. The methods agree on the sign of the barrier of the step through the defect, as the mean of its two directions, less the clean wall's, and span 67% of the largest value. The methods agree on the sign of the highest climb to pass the defect, in the harder direction, less the clean wall's barrier, and span 45% of the largest value.", "as_the_wall_passes": {"states": ["defect deep in A", "wall 7.6 Å below the defect", "top of band 1", "wall 2.5 Å below the defect", "top of band 2", "wall 2.5 Å above the defect", "top of band 3", "wall 7.5 Å above the defect", "defect deep in B"], "energies_eV": {"r²SCAN+rVV10": [0.0, -0.007, 0.148, -0.041, 0.005, -0.082, 0.11, -0.022, -0.019], "r²SCAN": [0.0, -0.007, 0.156, -0.039, 0.019, -0.073, 0.117, -0.02, -0.018], "PBEsol": [0.0, -0.007, 0.139, -0.042, 0.012, -0.064, 0.113, -0.014, -0.012], "LDA": [0.0, -0.008, 0.11, -0.041, -0.006, -0.078, 0.083, -0.018, -0.014], "HSE06": [0.0, -0.008, 0.143, -0.044, 0.012, -0.059, 0.119, -0.015, -0.013]}}, "in_r²SCAN+rVV10": {"clean_wall_energy_mJ_per_m2": 368, "single_domain": {"lattice_Å": {"a": 5.251, "b": 5.039, "c": 5.063}, "change_of_polarisation_as_the_wall_passes_by_Berry_phases_µC_per_cm2": 107.8}, "deep_in_A": {"H in place of O": {"distances_to_the_nearest_counter_ions_Å": [2.1, 2.24, 2.25, 3.22], "Bader_charge": -0.65}, "furthest_move_of_a_host_atom": "O, by 0.13 Å"}, "deep_in_B": {"H in place of O": {"distances_to_the_nearest_counter_ions_Å": [2.13, 2.17, 2.28, 3.24], "Bader_charge": -0.65}, "furthest_move_of_a_host_atom": "O, by 0.13 Å"}, "at_the_lowest_of_the_wall's_places": {"H in place of O": {"distances_to_the_nearest_counter_ions_Å": [2.09, 2.09, 2.36, 3.02], "Bader_charge": -0.64}, "furthest_move_of_a_host_atom": "O, by 0.13 Å"}}, "from_the_last_filled_level_to_the_first_empty_one_on_the_k-mesh_deep_in_A_deep_in_B_and_at_the_lowest_place_eV": {"about": "The charged sheet bends the bands across this cell, which can narrow these by 1 eV or more, and in a squat cell its images can widen them. So they're neither the crystal's gap nor a lone defect's level.", "r²SCAN+rVV10": [3.98, 3.91, 4.06], "HSE06": [5.02, 4.94, 5.12], "with_the_walls_and_no_defect": {"r²SCAN+rVV10": 4.5, "HSE06": 5.62}}, "structure_in_r²SCAN+rVV10": {"about": "The atoms within 3.9 Å of the defect at the lowest of the wall's places, in Å from it.", "atoms": ["H 0.000 0.000 0.000", "Zr 1.039 0.778 1.636", "Hf -1.656 0.594 -1.132", "Zr 0.959 -1.851 -1.100", "O -0.339 -0.748 -2.309", "O 0.088 2.546 0.507", "O 0.079 -2.570 0.512", "O 2.453 -0.995 0.121", "O -2.439 -1.039 0.026", "O -0.300 1.849 -2.092", "O -0.301 -0.791 2.711", "O -2.441 1.552 0.464", "Hf -1.599 -1.999 1.610", "O 2.623 1.543 0.489", "O -0.381 1.748 2.787", "O 2.220 -0.495 -2.413", "O 2.223 -0.421 2.837", "Hf 3.445 0.574 -1.087", "Zr 0.972 0.858 -3.475", "Zr 0.934 3.455 -1.067", "O 2.240 2.167 -2.100", "O -2.852 -0.474 -2.442"]}, "run_times": ["r²SCAN+rVV10 relaxation of the unit cell in our DFT code, with starts or steps proposed by the learned potential PET-MAD, and its Berry phases (12 atoms): 55 s on 8 vCPUs (AMD EPYC).", "r²SCAN+rVV10 relaxations and elastic bands of a clean wall in our DFT code, with starts or steps proposed by the learned potential PET-MAD (108 atoms): 3,581 s on 8 vCPUs (AMD EPYC).", "r²SCAN+rVV10 single points in our DFT code, with a search for lower electronic states (108 atoms): 784 s on 8 vCPUs (AMD EPYC).", "r²SCAN+rVV10 relaxations and elastic bands of the clean wall in the defect's cell, in our DFT code, with starts or steps proposed by the learned potential PET-MAD (216 atoms): 1,965 s on 32 vCPUs (AMD EPYC).", "r²SCAN+rVV10 relaxations of the defect with the wall at one place, in our DFT code, with starts or steps proposed by the learned potential PET-MAD, 6 runs (216 atoms): 350 to 1,213 s each on 16 vCPUs (AMD EPYC, Intel Xeon).", "r²SCAN+rVV10 relaxations in our DFT code, where the defect's forms at the wall's places differed, from each other's: 13 s on 16 vCPUs (Intel Xeon).", "a search by the learned potential PET-MAD for forms of the defect with one anion moved far, and r²SCAN+rVV10 relaxations in our DFT code of any low ones, 6 runs: 159 to 465 s each on 16 vCPUs (AMD EPYC, Intel Xeon).", "r²SCAN+rVV10 elastic bands of one step of the wall, in our DFT code, with starts or steps proposed by the learned potential PET-MAD, 3 runs (216 atoms): 1,610 to 3,748 s each on 16 vCPUs (AMD EPYC, Intel Xeon).", "r²SCAN+rVV10 single points in our DFT code, with a search for lower electronic states, 2 runs (216 atoms): 1,004 to 2,207 s each on 16 vCPUs (AMD EPYC).", "r²SCAN relaxation of the unit cell in our DFT code, with starts or steps proposed by the learned potential PET-MAD, and its Berry phases (12 atoms): 61 s on 8 vCPUs (AMD EPYC).", "r²SCAN single points in our DFT code, with a search for lower electronic states, 2 runs (216 atoms): 987 to 5,270 s each on 16 vCPUs (AMD EPYC, Intel Xeon).", "PBEsol relaxation of the unit cell in our DFT code, with starts or steps proposed by the learned potential PET-MAD, and its Berry phases (12 atoms): 62 s on 8 vCPUs (AMD EPYC).", "PBEsol single points in our DFT code, with a search for lower electronic states, 2 runs (216 atoms): 329 to 538 s each on 16 vCPUs (AMD EPYC, Intel Xeon).", "LDA relaxation of the unit cell in our DFT code, with starts or steps proposed by the learned potential PET-MAD, and its Berry phases (12 atoms): 55 s on 8 vCPUs (AMD EPYC).", "LDA single points in our DFT code, with a search for lower electronic states, 2 runs (216 atoms): 239 to 503 s each on 16 vCPUs (AMD EPYC, Intel Xeon).", "HSE06 relaxation of the unit cell in our DFT code, with starts or steps proposed by the learned potential PET-MAD (12 atoms): 60 s on 8 vCPUs (AMD EPYC).", "HSE06 single points in our DFT code, with a search for lower electronic states (216 atoms): 147 s on one H200.", "HSE06 single points in our DFT code, with a search for lower electronic states (216 atoms): 7,365 s on 32 vCPUs (AMD EPYC)."]}